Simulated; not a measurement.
{"material": "amorphous Zn₇₆Mg₂₄ oxide", "nominal_atomic_percent": {"Mg": 12.0, "O": 50.0, "Zn": 38.0}, "how_its_cells_were_made": "The learned potential PET-MAD-S 1.6 cooled 6 melts of about 100 atoms (starting temperature 2200 to 2700 K) at 49 to 58 K/ps, with its pressure corrected to DFT's, to 45% of their starting temperature, and then to 300 K in a few ps. VASP, in r²SCAN+rVV10 without spin, then relaxed each glass's atoms and volume at 0 K. Springs kept the hot anions from pairing. So fast a quench leaves more disorder than a real glass has, and the composition may really crystallise or unmix.", "cells": 6, "density": {"method": "The volume that VASP's r²SCAN+rVV10 gave after the learned potential's quench.", "known_error": "It was 4% from the measured density (root mean square) in 45 oxide glasses and dense films.", "g_per_cm3": 4.88}, "thermal_conductivity": {"method": "Calculated by the harmonic theory of Allen and Feldman, in r²SCAN+rVV10 without spin, by our plane-wave PAW DFT code. That relaxed each cell's atoms again at its volume, to 0.003 eV/Å, and found its force constants by perturbation theory, at 500 eV and Γ. They were interpolated to 4×4×4 wavevectors, with the long-ranged forces of the Born charges. A mode's diffusivity sums its couplings to the others by the heat flux, and we gave that sum's delta function a Gaussian's standard deviation of 1 to 1.1 meV, which is four spacings of the lower half of the modes. The modes have Bose–Einstein statistics, and the structure is frozen at every temperature. Anharmonicity, the long free paths of sound waves, any electrons' heat and a film's interfaces are left out.", "known_error": "It usually reads low, and it failed its check on films. For about 55 bulk oxide glasses at room temperature, it gave a median 0.8 of the measured value, and 0.65 to 1.1 for eight in ten. About a quarter of those were measured as diffusivities, which we multiplied by our own heat capacities. For 19 oxide and nitride films the median was 0.8 too, but that range was 0.5 to 1.6, and it predicted the changes between one laboratory's films no better than assuming none. In–Zn and In–Ga–Zn oxides read 0.45 to 0.75, and no oxide of Hf or Zr could be checked. Other temperatures are nearly unchecked, and the cold values can be much lower still, as Si₃N₄'s was at 100 K.", "numerical_tests": "In tests on three to fourteen oxide cells each, other k-points, a higher cutoff or HSE06 moved the value at 300 K by under 2%. Twice the atoms moved Al₂O₃'s by 2%, and SiO₂'s by −1 ± 8%. VASP's force constants, with our own sum, agreed within 3% in two cells.", "cautions": ["Some of these results are doubtful; see the notes after them."], "at_300_k_w_per_m_k": 0.796, "its_standard_error_over_the_cells": 0.02, "by_cell_at_300_k_w_per_m_k": {"1": 0.868, "2": 0.784, "3": 0.768, "4": 0.814, "5": 0.779, "6": 0.762}, "thermal_diffusivity_at_300_k_mm2_per_s": 0.294, "by_temperature_w_per_m_k": {"100 K": 0.459, "150 K": 0.595, "200 K": 0.688, "250 K": 0.752, "300 K": 0.796, "400 K": 0.848, "500 K": 0.876, "600 K": 0.892}, "notes_on_the_results": {"cautions": ["In cells 1 and 4, the Bragg reflections are near or over our limit for a glass, so there may be some crystalline order."]}}, "minimum_thermal_conductivity": {"method": "Cahill and Pohl's formula, for comparison, with the speeds of sound from Voigt's averages of VASP's r²SCAN+rVV10 elastic constants. For those a learned potential proposed how the ions follow a strain.", "known_error": "For about 75 oxides and nitrides, the value at 300 K was a median 1.0 times the measured one, and 0.7 to 1.6 for eight in ten. Such cells' Young's moduli average about a fifth under the measured ones, so the speeds are probably a tenth low.", "longitudinal_and_transverse_speeds_km_per_s": [5.47, 2.65], "at_300_k_w_per_m_k": 0.99, "at_high_temperature_w_per_m_k": 1.1}, "thermodynamics": {"method": "Our harmonic sums over the same r²SCAN+rVV10 modes of our DFT code, at constant volume.", "known_error": "They weren't checked against measurements. They leave out anharmonicity, expansion, the glass transition and the configurational entropy.", "heat_capacity_j_per_g_k": {"100 K": 0.248, "150 K": 0.36, "200 K": 0.447, "250 K": 0.509, "300 K": 0.553, "400 K": 0.607, "500 K": 0.636, "600 K": 0.654}, "vibrational_entropy_at_300_k_j_per_k_and_mole_of_atoms": 22.1, "zero_point_energy_mev_per_atom": 60.7}, "vibrations": {"method": "Our sums over the same harmonic r²SCAN+rVV10 modes and Allen–Feldman diffusivities of our DFT code, with the cells pooled. A participation ratio is 1 where all atoms share a mode's energy equally.", "known_error": "They weren't checked against measurements. In four cells of various glasses, VASP's wavenumbers agreed within about 5 cm⁻¹ (root mean square). So small a cell describes the lowest band poorly, and overstates a localised mode's participation ratio.", "columns": ["per cent of the modes", "their mean diffusivity in mm²/s", "per cent of the conductivity at 300 K", "their mean participation ratio at Γ", "per cent of the infrared intensity at Γ, by the Born charges of every cell"], "by_wavenumber_per_cm": {"0 to 50": [1.5, 0.926, 6.1, 0.14, 0.2], "50 to 100": [10.1, 0.436, 18.7, 0.28, 1.0], "100 to 150": [13.1, 0.39, 21.3, 0.32, 1.3], "150 to 200": [9.2, 0.358, 13.4, 0.37, 1.7], "200 to 250": [7.2, 0.295, 8.3, 0.37, 3.0], "250 to 300": [6.5, 0.21, 5.1, 0.33, 6.7], "300 to 350": [7.3, 0.18, 4.6, 0.3, 10.3], "350 to 400": [7.1, 0.178, 4.1, 0.28, 16.2], "400 to 450": [7.3, 0.189, 4.2, 0.27, 20.6], "450 to 500": [7.6, 0.209, 4.4, 0.27, 15.8], "500 to 550": [7.5, 0.213, 4.2, 0.27, 10.4], "550 to 600": [6.9, 0.194, 3.1, 0.23, 6.5], "600 to 650": [5.7, 0.163, 2.0, 0.18, 4.2], "650 to 700": [2.7, 0.088, 0.5, 0.07, 1.7], "700 to 750": [0.3, 0.031, 0.0, 0.03, 0.3]}}, "dielectric_response": {"method": "Perturbation theory in r²SCAN+rVV10 by our DFT code, on a shifted 2×2×2 mesh, with the ions' part from the harmonic modes at Γ. One soft mode can dominate that part in a cell, so these are medians over every cell.", "known_error": "These weren't themselves checked against measurements. In 356 oxide cells both constants were a median 2% above those of a method in VASP, whose static constant erred by about 25% against measured oxides. That one was 1.6 to 1.8 times too high for five of nine films with much La or Zr, and only 0.4 to 0.6 of the four highest measured constants, those of Nb₂O₅, SrTa₂O₆, LaLuO₃ and a bismuth borate.", "electronic_dielectric_constant": 3.9, "static_dielectric_constant": 11.4, "mean_born_charges_e": {"Mg": 1.97, "O": -2.0, "Zn": 2.01}}, "run_times": ["r²SCAN+rVV10 relaxation, perturbation theory with a field and Allen–Feldman sums in our DFT code, 6 runs (100 atoms): 532 to 629 s each on 16 vCPUs (AMD EPYC)."]}